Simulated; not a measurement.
{"formula": "Ca2RhAl3", "space_group": "P6_3/mmc", "property": "optical response and colour of a metal", "method": {"name": "r²SCAN", "program": "dft", "known_error": "In our tests on 21 metals, its reflectance near 633 nm missed the measured one by 4 percentage points in the median, but by 19 to 28 in copper, TiN and AuAl₂, and in an earlier test by 38 in VN."}, "notes": ["The spectrum is that of independent particles, without local fields or spin–orbit coupling. The free electrons' damping isn't calculated, but taken as 0.1 eV. The transitions between bands are smeared by 0.1 eV, and their lifetimes, which would smooth peaks and dips, are left out.", "A reflectance is a flat surface's at normal incidence, and the colour is that of its mirror reflection in daylight. They and ε are means over polarisations. The film is free-standing and has that mean ε, and the sunlight is AM1.5G. The sphere is far smaller than the wavelength, and a value for a range is a mean over photon energy. The dip is the lowest clear local minimum from 390 to 750 nm, and its place is only rough.", "The lowest plasmon is taken as the first energy at which ε₁ rises through zero with an ε₂ under 2, or under 5 if that zero is sharp. The strongest peak of energy loss can lie far higher. Over 8 eV ε₁ often grazes zero, so the plasmon can be many eV wide, and another zero could have counted. Its energy hasn't been tested against measurement."], "values": {"unscreened_plasma_energy_of_free_electrons_eV": 3.68, "least_unscreened_plasma_energy_over_polarisations_eV": 3.22, "polarisation_of_plasmon_and_onset": "across c", "lowest_plasmon_eV": 13.63, "interband_onset_eV": null, "reflectance_percent": {"450 nm": 58, "550 nm": 53, "633 nm": 55, "650 nm": 55}, "permittivity_at_633_nm": {"ε1": -1.5, "ε2": 21}, "dip_in_reflectance": {"wavelength_nm": 530, "reflectance_percent": 52}, "interband_ε2": {"0.5 eV": 51, "0.75 eV": 26, "1 eV": 25, "1.25 eV": 22, "1.5 eV": 22, "2 eV": 20, "3 eV": 9.0, "5 eV": 5.4}, "plasmonic_quality_−ε1/ε2_at_633_nm": 0.07, "colour_CIELAB": {"L*": 78, "a*": 3, "b*": -4, "C*": 5}, "sunlight_absorbed_by_an_opaque_piece_percent": 43, "daylight_through_a_10_nm_film_percent": 25, "width_of_hyperbolic_range_eV": 0.0, "absorption_of_a_small_sphere_in_water_um2_per_um3": {"400 to 700 nm": 18, "700 to 1350 nm": 6.1}, "mean_interband_ε2_from_800_to_2500_nm": 26}, "structure": {"cell": {"a": 5.568, "c": 8.801}, "sites": [["Ca", "4f", "1/3", "2/3", 0.0551], ["Rh", "2a", 0, 0, 0], ["Al", "6h", 0.8402, 0.6804, 0.25]], "relaxed_in": "r²SCAN", "starting_structure": "a calculated one from the Open Quantum Materials Database"}, "ground_state": {"method": "r²SCAN", "program": "dft", "energy_above_hull_meV_per_atom": 1, "magnetic_order": "none"}, "notes_on_the_results": {"notes": ["The free electrons' plasma energy is 3.68 eV (3.9 across c and 3.2 along c). The plasmon is given for light polarised across c, where the crystal conducts best. That polarisation's ε₁ first rises through zero at 1.10 eV, but with an ε₂ of 15 that is too damped to count as a plasmon. The lowest zero that is sharp, or has little loss, is the plasmon at 13.63 eV.", "Up to 8 eV, the mean ε₂ of the transitions between bands has a local peak of 9.7 at 3.7 eV. For light polarised across c, the ε₂ of the transitions between bands is already over 1 at 0.3 eV, the lowest energy that is looked at, so no onset is given. A clear window, in which it stays under 1 just above the plasmon, is looked for only where the plasmon lies under 5 eV.", "At 633 nm, by axis, ε is −2.8 + 23i across c and 1.2 + 17i along c. Depending on the polarisation, it reflects 58% across c and 49% along c, a contrast of 9 points.", "The absorption of a small sphere of it in water has no strong, clear peak between 0.5 and 5 eV, but rises to 88 μm² per μm³ by 5 eV. The sphere's plasmon needs ε₁ near −3.5 and a small ε₂.", "From 1.10 eV to 2.02 eV, ε₁ is negative for one polarisation and positive for another, and that is the widest of several such stretches. But to count as hyperbolic it has to be larger in size than ε₂ in both, and no such range is 0.05 eV wide. Within that stretch it comes nearest at 1.36 eV, where ε is 7.4 + 19i across c and −9.1 + 26i along c."]}, "run_times": {"this_property": ["r²SCAN single point with independent-particle optics (12 atoms, 320 k-points, 99 empty bands, k·p interpolation between the k-points): 14 min on 4 vCPUs (AMD EPYC)."]}}